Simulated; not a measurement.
{"formula": "Mg16Zn12Sn", "space_group": "Cm", "property": "Bader charges", "method": {"name": "r²SCAN, with Bader's analysis of the density", "program": "our DFT code", "known_error": "In our tests on over 100 crystals, our DFT code's and VASP's mean charges of an element differed by 0.01 e in the median, and by about 0.3 e at most, in perchlorates, where our DFT code's match a calculation with all the electrons."}, "notes": ["Sites are numbered by element in the order of the structure's list, and are given only where an element's atoms differ by 0.05 e or more.", "A Bader charge is not an oxidation state: in a salt it's usually smaller, and in an alloy it also counts how the atoms share the space.", "Our own script averages the atoms' charges, and gives any maximum of the density on a bond between two like atoms of a non-metal or metalloid to those atoms.", "Electrons between the atoms, as in an electride, count as an atom's unless the density has a maximum there.", "The values leave out spin–orbit coupling."], "values": {"mean_charges_e": {"Mg": 1.41, "Zn": -1.72, "Sn": -1.91}, "charges_of_unlike_sites_e": {"Mg1": 1.55, "Mg2": 1.43, "Mg3": 1.43, "Mg4": 1.34, "Mg5": 1.43, "Mg6": 1.43, "Mg7": 1.37, "Mg8": 1.47, "Mg9": 1.32, "Mg10": 1.4, "Zn1": -1.04, "Zn2": -1.96, "Zn3": -1.89, "Zn4": -1.62, "Zn5": -1.74, "Zn6": -1.97, "Zn7": -1.62}, "mean_basin_volumes_Å3": {"Mg": 7.8, "Zn": 30.7, "Sn": 39.0}}, "structure": {"cell": {"a": 10.183, "b": 14.105, "c": 9.122, "beta": 125.59}, "sites": [["Mg", "2a", 0, 0, 0], ["Mg", "2a", 0.0221, 0, 0.689], ["Mg", "2a", 0.3429, 0, 0.3408], ["Mg", "2a", 0.6052, 0, 0.2937], ["Mg", "4b", 0.0257, 0.2983, 0.3235], ["Mg", "4b", 0.0382, 0.3657, 0.9975], ["Mg", "4b", 0.2008, 0.1926, 0.6818], ["Mg", "4b", 0.3207, 0.3187, 0.9921], ["Mg", "4b", 0.3469, 0.3499, 0.3943], ["Mg", "4b", 0.4492, 0.1632, 0.5979], ["Zn", "2a", 0.6484, 0, 0.8168], ["Zn", "2a", 0.8079, 0, 0.1613], ["Zn", "4b", 0.0064, 0.1872, 0.825], ["Zn", "4b", 0.0819, 0.0957, 0.34], ["Zn", "4b", 0.186, 0.1885, 0.1886], ["Zn", "4b", 0.2355, 0.4049, 0.6352], ["Zn", "4b", 0.2817, 0.0941, 0.02], ["Sn", "2a", 0.3111, 0, 0.675]], "relaxed_in": "r²SCAN", "starting_structure": "a calculated one from the Alexandria database"}, "ground_state": {"method": "r²SCAN", "program": "our DFT code", "energy_above_hull_meV_per_atom": 58, "magnetic_order": "none"}, "run_times": {"this_property": ["Our DFT code, r²SCAN single point with Bader charges (29 atoms, 180 k-points): 3.0 min on 16 vCPUs (Intel Xeon)."]}}